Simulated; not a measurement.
{"formula": "Cu2SiO3", "space_group": "Imm2", "property": "Seebeck coefficient against doping and temperature", "of": {"carriers": "holes"}, "method": {"name": "Boltzmann equation at a constant relaxation time, on HSE06's bands with spin–orbit coupling", "program": "The DFT code and BoltzTraP2 26.3.1", "known_error": "In our tests on 16 doped crystals with gaps under 1 eV in r²SCAN, it missed 66 measured coefficients by 20 μV/K in the median, and nine in ten by under 70. Our tests had bands that were fitted to HSE06's levels at fewer k-points."}, "notes": ["Each mass is that of one parabolic band with as many holes and the same conductivity or Seebeck coefficient.", "The values without an axis are for grains of all orientations side by side.", "While one sign of carrier conducts, the coefficient depends on how the relaxation time changes with energy, and not on its length. The second set of values has scattering in proportion to the density of states, which in doped crystals missed measurements by more, nearly always falling short, and sometimes had the wrong sign.", "Doping only moves the Fermi level in the static crystal's bands, which is crude at 10²¹ per cm³. Phonon drag and polarons are left out, and whether the crystal can be so doped or so heated isn't calculated.", "The remaining notes are on the crystal's structure and ground state.", "r²SCAN binds monovalent Cu in oxides too weakly against divalent Cu and the metal, by about 0.1 eV for each Cu atom in our test against measurement. So it makes Cu₂O unstable against CuO and Cu, though the real one is stable.", "r²SCAN puts Cu's and Ag's filled d levels too high, so such a compound's gap is typically 0.8 to 1.5 eV too narrow, and can close."], "caution": "Some of these results are doubtful; see the notes after them.", "structure": {"cell": {"a": 2.834, "b": 10.689, "c": 4.382}, "sites": [["Cu", "4d", 0, 0.278, 0], ["Si", "2a", 0, 0, 0.0418], ["O", "2b", 0, 0.5, 0.341], ["O", "4d", 0, 0.1264, 0.2458]], "relaxed_in": "r²SCAN", "starting_structure": "a guess, made by putting other elements into a known structure and scaling its cell"}, "values": {"net_doping_per_cm3": [1e+18, 1e+19, 1e+20, 1e+21], "seebeck_coefficient_microvolt_per_K": {"300 K": [728, 530, 335, 162], "600 K": [827, 628, 431, 238], "900 K": [870, 672, 474, 277]}, "seebeck_coefficient_with_scattering_by_density_of_states_microvolt_per_K": {"300 K": [656, 458, 264, 99], "600 K": [755, 557, 359, 171], "900 K": [811, 612, 414, 220]}, "seebeck_coefficient_by_axis_microvolt_per_K": {"a": {"300 K": [740, 542, 345, 164], "600 K": [825, 626, 428, 234], "900 K": [866, 668, 470, 272]}, "b": {"300 K": [747, 549, 358, 201], "600 K": [858, 659, 462, 266], "900 K": [887, 689, 491, 292]}, "c": {"300 K": [714, 516, 321, 148], "600 K": [816, 618, 420, 230], "900 K": [866, 668, 470, 274]}}, "conductivity_over_relaxation_time_1e18_per_ohm_m_s": {"300 K": [0.0059, 0.059, 0.59, 5.7], "600 K": [0.005, 0.05, 0.5, 4.8], "900 K": [0.004, 0.04, 0.39, 3.8]}, "conductivity_over_relaxation_time_by_axis_1e18_per_ohm_m_s": {"a": {"300 K": [0.0066, 0.066, 0.66, 6.8], "600 K": [0.0058, 0.058, 0.58, 5.6], "900 K": [0.0045, 0.045, 0.45, 4.3]}, "b": {"300 K": [0.0024, 0.024, 0.24, 2.5], "600 K": [0.0026, 0.026, 0.26, 2.7], "900 K": [0.0023, 0.023, 0.23, 2.3]}, "c": {"300 K": [0.0087, 0.087, 0.86, 7.8], "600 K": [0.0066, 0.066, 0.66, 6.2], "900 K": [0.0051, 0.051, 0.5, 4.8]}}, "fermi_level_below_the_valence_band_top_eV": {"300 K": [-0.15, -0.09, -0.03, 0.05], "600 K": [-0.37, -0.25, -0.13, 0.0], "900 K": [-0.61, -0.43, -0.25, -0.07]}, "conductivity_mass_in_electron_masses": {"300 K": [4.8, 4.8, 4.8, 4.9], "600 K": [5.6, 5.6, 5.7, 5.9], "900 K": [7.1, 7.1, 7.1, 7.4]}, "seebeck_mass_in_electron_masses": {"300 K": [6.2, 6.2, 6.3, 6.8], "600 K": [6.6, 6.6, 6.6, 6.6], "900 K": [6.2, 6.2, 6.2, 6.1]}, "highest_power_factor_over_relaxation_time_1e10_W_per_m_K2_s": {"300 K": 15, "600 K": 27, "900 K": 29}, "doping_at_that_power_factor_per_cm3": {"300 K": 1e+21, "600 K": 1e+21, "900 K": 1e+21}, "seebeck_coefficient_at_that_power_factor_microvolt_per_K": {"300 K": 162, "600 K": 238, "900 K": 277}, "gap_of_these_bands_eV": 2.34}, "ground_state": {"method": "r²SCAN", "program": "dft", "energy_above_hull_meV_per_atom": 231, "magnetic_order": "none"}, "notes_on_the_results": {"notes": ["HSE06's levels were calculated at every k-point. A rough fit to them, from r²SCAN's bands, served only to choose the first of those k-points.", "The bands have a gap of 2.34 eV, against a gap of 0.93 eV in r²SCAN with spin–orbit coupling.", "Within 0.3 eV of their top, the valence bands have maxima at the zone-boundary point k = (0.5, 0.5, 0.5) (2 valleys, in one spin–orbit branch), at the zone-boundary point k = (0.5, 0, 0.5) (2 valleys, in one spin–orbit branch, 0.04 eV lower), at the zone-boundary point k = (0, 1, 0) (one valley, 0.08 eV lower), at a point near k = (0.17, 0.01, 0) (2 valleys, in one spin–orbit branch, 0.15 eV lower) and further off at other points. Here k is in the reciprocal axes of the conventional cell. Valleys with a barrier of under 15 meV between them count as one. Where the coupling parts the spins, a valley that is named for a point may lie beside it. Where two bands cross, the interpolation can make the crossing look like a valley.", "The sums count the calculated bands' states within 1.2 eV of the band edges, with BoltzTraP2's limit on the Fermi function's argument (fd._FD_XMAX) set to 60. For the second set, our script finds the mean squared velocity at each energy in bins of 0.005 meV, on up to eight randomly shifted k-meshes.", "BoltzTraP2 interpolated the bands from 186 k-points that symmetry leaves distinct, and misses further points near the edges by about 1 meV. As a check, the sums were repeated with those further points in the interpolation, with other random shifts. That changes the given tables of Seebeck coefficients and conductivities by 1% or less, with a coefficient's size taken as at least 86 μV/K and at most 500.", "The highest power factor is sought among the dopings of 10¹⁷ to 10²¹ per cm³ that give the coefficient the carriers' own sign, and leave the Fermi level within 0.5 eV of the gap. At 300, 600 and 900 K it is still rising at one of those limits.", "The remaining notes are on the crystal's structure and ground state.", "The crystal's relaxation moved far from the starting structure."]}, "run_times": {"this_property": ["r²SCAN+SOC single point with band energies, 4 runs (6 atoms, 320 k-points): from 10 s (bands at 72 k-points) to 11 s (bands at 56 k-points) on 16 vCPUs (AMD EPYC), summing to 43 s.", "r²SCAN+SOC single point with band energies (6 atoms, 320 k-points, bands at 27 k-points): 20 s on 4 vCPUs (AMD EPYC).", "Gaussian-process model of a hybrid's correction to the bands, 4 runs: 2 to 3 s each on 4 vCPUs (AMD EPYC), summing to 11 s.", "HSE06+SOC single point with band energies, 3 runs (6 atoms, 135 k-points, light settings): from 44 s to 58 s (both of those: bands at 15 k-points) on 16 vCPUs (AMD EPYC), summing to 2.5 min.", "HSE06+SOC single point with band energies, 2 runs (6 atoms, 135 k-points, light settings): 6.1 min (bands at 119 k-points) and 6.2 min (bands at 120 k-points) on 16 vCPUs (Intel Xeon).", "BoltzTraP2, band interpolation and Boltzmann transport, 2 runs (6 atoms, 10 bands): 17 s (226 irreducible k-points) and 19 s (186 irreducible k-points) on 4 vCPUs (AMD EPYC).", "BoltzTraP2, band interpolation and search for valleys (6 atoms, 10 bands, 186 irreducible k-points): 6 s on 4 vCPUs (AMD EPYC).", "Together these used 4.2 vCPU-hours."]}}